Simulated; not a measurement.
{"formula": "Sr2AuGaN", "space_group": "P2_1/m", "property": "optical response and colour of a metal", "method": {"name": "r²SCAN", "program": "dft", "known_error": "In our tests on 21 metals, its reflectance near 633 nm missed the measured one by 4 percentage points in the median, but by 19 to 28 in copper, TiN and AuAl₂, and in an earlier test by 38 in VN."}, "notes": ["The spectrum is that of independent particles, without local fields or spin–orbit coupling. The free electrons' damping isn't calculated, but taken as 0.1 eV. The transitions between bands are smeared by 0.1 eV, and their lifetimes, which would smooth peaks and dips, are left out.", "A reflectance is a flat surface's at normal incidence, and the colour is that of its mirror reflection in daylight. They and ε are means over polarisations. The film is free-standing and has that mean ε, and the sunlight is AM1.5G. The sphere is far smaller than the wavelength, and a value for a range is a mean over photon energy.", "r²SCAN puts the filled d bands of Au too high, so any transitions from them begin too low, in a true metal by some tenths of an eV.", "The lowest plasmon is taken as the first energy at which ε₁ rises through zero with an ε₂ under 2, or under 5 if that zero is sharp. The strongest peak of energy loss can lie far higher. Over 8 eV ε₁ often grazes zero, so the plasmon can be many eV wide, and another zero could have counted. Its energy hasn't been tested against measurement."], "values": {"unscreened_plasma_energy_of_free_electrons_eV": 2.83, "least_unscreened_plasma_energy_over_polarisations_eV": 1.74, "polarisation_of_plasmon_and_onset": "in the direction in which the crystal conducts best", "lowest_plasmon_eV": 10.23, "interband_onset_eV": null, "reflectance_percent": {"450 nm": 30, "550 nm": 31, "633 nm": 39, "650 nm": 39}, "permittivity_at_633_nm": {"ε1": 1.6, "ε2": 4.6}, "interband_ε2": {"0.5 eV": 38, "0.75 eV": 26, "1 eV": 14, "1.25 eV": 9.8, "1.5 eV": 6.0, "2 eV": 4.5, "3 eV": 6.4, "5 eV": 5.5}, "colour_CIELAB": {"L*": 64, "a*": 8, "b*": 4, "C*": 9}, "sunlight_absorbed_by_an_opaque_piece_percent": 57, "daylight_through_a_10_nm_film_percent": 66, "width_of_hyperbolic_range_eV": 0.64, "absorption_of_a_small_sphere_in_water_um2_per_um3": {"400 to 700 nm": 25, "700 to 1350 nm": 11}, "mean_interband_ε2_from_800_to_2500_nm": 18}, "structure": {"cell": {"a": 7.269, "b": 4.098, "c": 8.322, "beta": 108.07}, "sites": [["Sr", "2e", 0.1802, 0.25, 0.3891], ["Sr", "2e", 0.191, 0.25, 0.9525], ["Au", "2e", 0.6729, 0.25, 0.2979], ["Ga", "2e", 0.553, 0.25, 0.748], ["N", "2e", 0.8232, 0.25, 0.832]], "relaxed_in": "r²SCAN", "starting_structure": "a calculated one from the Alexandria database"}, "ground_state": {"method": "r²SCAN", "program": "dft", "energy_above_hull_meV_per_atom": 51, "magnetic_order": "none"}, "notes_on_the_results": {"notes": ["The free electrons' plasma energy is 2.83 eV (4.1 along b, 2.1 perpendicular to the ab plane and 1.7 along a). The plasmon is given for light polarised in the direction in which the crystal conducts best. That polarisation's ε₁ first rises through zero at 2.48 eV, but with an ε₂ of 2.6 that is too damped to count as a plasmon. With such a loss a zero counts only if its width is under a fifth of its energy, and this one's width is 0.66 eV. The lowest zero that is sharp, or has little loss, is the plasmon at 10.23 eV.", "Up to 8 eV, the mean ε₂ of the transitions between bands has local peaks of 39 at 0.6 eV and 7.9 at 2.8 eV. For light polarised in the direction in which the crystal conducts best, the ε₂ of the transitions between bands is already over 1 at 0.3 eV, the lowest energy that is looked at, so no onset is given. A clear window, in which it stays under 1 just above the plasmon, is looked for only where the plasmon lies under 5 eV.", "At 633 nm, by axis, ε is −4.9 + 3.6i along b, 2.6 + 5.7i perpendicular to the ab plane and 6.9 + 4.5i along a. Depending on the polarisation, the reflectance runs from 25 to 64%, a contrast of 39 points.", "Between 0.5 and 5 eV, a small sphere of it in water absorbs with its most prominent peak at 2.20 eV, where its cross-section for each volume is 36 μm² per μm³ and ε is −2.8 + 2.8i for the polarisation that absorbs most. By 5 eV that cross-section has risen further, to 55. The sphere's plasmon needs ε₁ near −3.5 and a small ε₂.", "From 1.56 eV to 2.20 eV the crystal is hyperbolic: ε₁ is negative for one polarisation and positive for another, and in both larger in size than ε₂. The loss matters least at 1.88 eV, where ε is −6.0 + 3.8i along b and 6.6 + 4.3i along a. Its lower end is set by the positive ε₁, and just beyond it ε is 4.6 + 4.6i along a. Its upper end is set by the negative ε₁, and just beyond it ε is −2.7 + 2.7i along b."]}, "run_times": {"this_property": ["r²SCAN single point with independent-particle optics (10 atoms, 270 k-points, 144 bands, k·p interpolation between the k-points): 2.3 min on 16 vCPUs (Intel Xeon)."]}}